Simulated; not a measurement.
{"formula": "NH4MnPO4·H2O", "space_group": "Pmn2_1", "property": "phonon spectrum", "method": {"name": "harmonic phonons by finite displacements in r²SCAN+U+rVV10", "program": "Our DFT code for the forces and phonopy 4.13 for the interpolation, with our own scripts for the force constants and sums", "known_error": "In our tests of r²SCAN, 11 of 136 crystals with a measured structure had an imaginary mode, and in 7 crystals whose lowest mode was at 20i to 73i cm⁻¹, VASP's lay within 9 cm⁻¹ of it."}, "notes": ["The force constants are from frozen waves at 8 distinct wavevectors, on a superlattice that is at least 9 Å across.", "The LO–TO splitting is from Born charges and ε∞ found by perturbation theory in our DFT code with PBEsol+U, on the crystal as relaxed in PBEsol+U, with a U of 3.9 eV on Mn, so the longitudinal modes and the highest frequency are less sure than the rest.", "The optical frequencies at Γ are without the shift of the longitudinal modes.", "The zone's boundary is listed only where a wave doubles the cell.", "The dispersion's lines are in the reciprocal axes of the conventional cell, and run from Γ up to the wave that doubles the primitive cell. A point with * is interpolated, which is least sure for the lowest branches, and can make a real mode imaginary. At ζ = 0 the longitudinal modes have their shift for that direction. On a superlattice under 10 Å across, a low mode with * can be off by half or more, as one was in our test of HfVGe.", "A negative frequency is an imaginary one.", "Wavevectors q are in the reciprocal axes of the conventional cell.", "The remaining notes are on the crystal's structure and ground state.", "In our tests on oxides of divalent Mn or Ni, the gap in r²SCAN with a U was mostly too narrow, by up to 1.8 eV.", "r²SCAN+U+rVV10 can choose the wrong magnetic order, or give one to a crystal that really has none."], "caution": "Some of these results are doubtful; see the notes after them.", "structure": {"cell": {"a": 5.701, "b": 8.806, "c": 4.826}, "sites": [["N", "2a", 0, 0.0271, 0], ["H", "2a", 0, 0.9576, 0.1754], ["H", "2a", 0, 0.9623, 0.8184], ["H", "4b", 0.1358, 0.3013, 0.566], ["H", "4b", 0.1487, 0.0929, 1.004], ["Mn", "2a", 0, 0.4753, 0.1212], ["P", "2a", 0, 0.7005, 0.5533], ["O", "2a", 0, 0.2885, 0.4448], ["O", "2a", 0, 0.6689, 0.8628], ["O", "2a", 0, 0.8728, 0.501], ["O", "4b", 0.2164, 0.6263, 0.4087]], "relaxed_in": "r²SCAN+U+rVV10 (U = 1.7 eV on Mn)", "starting_structure": "a measured one, of the deuterated compound, from the Crystallography Open Database"}, "values": {"has_imaginary_modes": true, "most_imaginary_frequency_cm-1": -93, "most_imaginary_at": "Γ", "highest_frequency_cm-1": 3595, "optical_frequencies_at_gamma_cm-1": [-93, -29, 91, 108, 112, 117, 122, 136, 141, 154, 161, 162, 174, 187, 187, 222, 228, 229, 235, 237, 249, 255, 258, 264, 278, 280, 307, 314, 327, 328, 387, 424, 427, 439, 444, 487, 495, 497, 544, 544, 548, 549, 565, 608, 627, 797, 803, 805, 807, 934, 935, 942, 963, 1009, 1048, 1083, 1103, 1414, 1467, 1469, 1471, 1521, 1557, 1590, 1591, 1700, 1727, 1731, 1806, 2932, 2932, 3005, 3038, 3312, 3337, 3345, 3345, 3528, 3532, 3564, 3566], "highest_longitudinal_frequency_at_gamma_cm-1": 3595, "frequencies_at_zone_boundary_cm-1": {"q = (0, 1/2, 0)": [-88, -39, 35, 40, 72, 80, 95, 116, 124, 124, 138, 146, 154, 156, 163, 164, 181, 186, 203, 222, 228, 236, 251, 256, 256, 259, 275, 282, 291, 319, 319, 333, 339, 388, 424, 427, 435, 453, 489, 490, 496, 544, 546, 546, 560, 566, 615, 625, 806, 806, 808, 814, 934, 937, 942, 963, 1049, 1062, 1102, 1106, 1414, 1468, 1469, 1479, 1521, 1558, 1586, 1596, 1699, 1727, 1731, 1806, 2932, 2933, 3005, 3065, 3312, 3345, 3345, 3354, 3529, 3532, 3564, 3566], "q = (0, 0, 1/2)": [-69, -69, -42, -42, 102, 102, 106, 106, 126, 126, 136, 136, 157, 157, 180, 180, 207, 207, 207, 207, 231, 231, 244, 244, 264, 264, 269, 269, 304, 304, 327, 327, 354, 354, 428, 428, 467, 467, 494, 494, 532, 532, 548, 548, 552, 552, 620, 620, 800, 800, 806, 806, 937, 937, 955, 955, 1024, 1024, 1123, 1123, 1432, 1432, 1486, 1486, 1537, 1537, 1601, 1601, 1705, 1705, 1774, 1774, 2967, 2967, 3038, 3038, 3321, 3321, 3345, 3345, 3535, 3535, 3566, 3566], "q = (0, 1/2, 1/2)": [-66, -66, -49, -49, 89, 89, 102, 102, 133, 133, 137, 137, 158, 158, 191, 191, 207, 207, 211, 211, 232, 232, 243, 243, 265, 265, 268, 268, 291, 291, 327, 327, 354, 354, 428, 428, 469, 469, 496, 496, 532, 532, 548, 548, 553, 553, 620, 620, 802, 802, 806, 806, 937, 937, 955, 955, 1024, 1024, 1122, 1122, 1432, 1432, 1486, 1486, 1537, 1537, 1601, 1601, 1704, 1704, 1774, 1774, 2967, 2967, 3037, 3037, 3321, 3321, 3345, 3345, 3535, 3535, 3566, 3566], "q = (1/2, 0, 1/2)": [32, 32, 79, 79, 119, 119, 125, 125, 140, 140, 147, 147, 167, 167, 181, 181, 191, 191, 204, 204, 229, 229, 254, 254, 256, 256, 280, 280, 296, 296, 342, 342, 394, 394, 435, 435, 472, 472, 497, 497, 524, 524, 545, 545, 554, 554, 618, 618, 797, 797, 808, 808, 931, 931, 975, 975, 1020, 1020, 1115, 1115, 1424, 1424, 1470, 1470, 1554, 1554, 1578, 1578, 1700, 1700, 1774, 1774, 2970, 2970, 3020, 3020, 3302, 3302, 3376, 3376, 3531, 3531, 3570, 3570], "q = (1/2, 1/2, 1/2)": [39, 39, 106, 106, 120, 120, 127, 127, 128, 128, 144, 144, 166, 166, 185, 185, 193, 193, 206, 206, 229, 229, 242, 242, 262, 262, 268, 268, 301, 301, 342, 342, 393, 393, 442, 442, 464, 464, 498, 498, 524, 524, 546, 546, 554, 554, 618, 618, 799, 799, 808, 808, 931, 931, 976, 976, 1020, 1020, 1114, 1114, 1424, 1424, 1470, 1470, 1554, 1554, 1578, 1578, 1699, 1699, 1774, 1774, 2970, 2970, 3020, 3020, 3302, 3302, 3376, 3376, 3531, 3531, 3570, 3570], "q = (1/2, 0, 0)": [49, 49, 82, 82, 99, 99, 128, 128, 135, 135, 146, 146, 153, 153, 192, 192, 202, 202, 221, 221, 225, 225, 245, 245, 256, 256, 277, 277, 297, 297, 344, 344, 352, 352, 428, 428, 440, 440, 489, 489, 532, 532, 543, 543, 555, 555, 621, 621, 798, 798, 810, 810, 934, 934, 1000, 1000, 1031, 1031, 1091, 1091, 1435, 1435, 1469, 1469, 1545, 1545, 1580, 1580, 1710, 1710, 1769, 1769, 2932, 2932, 3018, 3018, 3306, 3306, 3380, 3380, 3528, 3528, 3582, 3582], "q = (1/2, 1/2, 0)": [54, 54, 58, 58, 104, 104, 124, 124, 141, 141, 148, 148, 156, 156, 194, 194, 197, 197, 222, 222, 224, 224, 246, 246, 258, 258, 275, 275, 297, 297, 345, 345, 348, 348, 429, 429, 442, 442, 489, 489, 533, 533, 543, 543, 554, 554, 622, 622, 803, 803, 810, 810, 934, 934, 991, 991, 1035, 1035, 1093, 1093, 1435, 1435, 1469, 1469, 1545, 1545, 1580, 1580, 1708, 1708, 1769, 1769, 2932, 2932, 3020, 3020, 3306, 3306, 3380, 3380, 3527, 3527, 3581, 3581]}, "dispersion_cm-1": {"(ζ, 0, 0)": {"ζ = 0": [-29, -24, 0, 0, 0, 95, 108, 112, 117, 122, 136, 141, 161, 162, 174, 186, 187, 187, 222, 228, 229, 237, 242, 255, 258, 261, 264, 278, 280, 307, 314, 328, 357, 390, 424, 428, 439, 444, 487, 495, 497, 543, 548, 549, 557, 565, 608, 627, 797, 803, 806, 807, 934, 935, 963, 1009, 1018, 1048, 1083, 1103, 1414, 1467, 1469, 1471, 1529, 1557, 1590, 1591, 1700, 1727, 1731, 1806, 2932, 2932, 3005, 3038, 3312, 3337, 3345, 3367, 3528, 3532, 3566, 3595], "ζ = 1/4*": [-15, 40, 72, 75, 90, 95, 97, 117, 123, 132, 135, 154, 157, 158, 173, 184, 195, 197, 219, 220, 229, 230, 249, 249, 259, 265, 273, 275, 280, 301, 325, 337, 354, 379, 423, 430, 439, 442, 485, 494, 509, 543, 544, 552, 556, 557, 613, 626, 797, 801, 809, 809, 933, 935, 978, 1013, 1014, 1047, 1086, 1097, 1419, 1458, 1469, 1469, 1534, 1554, 1585, 1586, 1702, 1721, 1742, 1795, 2932, 2932, 3009, 3031, 3308, 3316, 3368, 3375, 3527, 3530, 3572, 3591], "ζ = 1/2": [49, 49, 82, 82, 99, 99, 128, 128, 135, 135, 146, 146, 153, 153, 192, 192, 202, 202, 221, 221, 225, 225, 245, 245, 256, 256, 277, 277, 297, 297, 344, 344, 352, 352, 428, 428, 440, 440, 489, 489, 532, 532, 543, 543, 555, 555, 621, 621, 798, 798, 810, 810, 934, 934, 1000, 1000, 1031, 1031, 1091, 1091, 1435, 1435, 1469, 1469, 1545, 1545, 1580, 1580, 1710, 1710, 1769, 1769, 2932, 2932, 3018, 3018, 3306, 3306, 3380, 3380, 3528, 3528, 3582, 3582]}, "(0, ζ, 0)": {"ζ = 0": [-93, -29, 0, 0, 0, 91, 108, 112, 118, 122, 136, 141, 154, 161, 162, 178, 187, 187, 222, 228, 235, 237, 247, 249, 257, 258, 264, 278, 286, 314, 327, 328, 342, 387, 424, 427, 441, 444, 487, 495, 497, 543, 544, 548, 560, 565, 608, 630, 803, 805, 807, 814, 934, 938, 942, 963, 1048, 1062, 1103, 1105, 1414, 1468, 1469, 1477, 1521, 1557, 1590, 1591, 1700, 1727, 1731, 1806, 2932, 2932, 3005, 3068, 3312, 3345, 3345, 3357, 3528, 3533, 3564, 3566], "ζ = 1/4*": [-91, -34, 23, 27, 48, 86, 101, 114, 122, 123, 136, 145, 154, 159, 162, 171, 184, 190, 214, 223, 228, 236, 250, 255, 257, 257, 275, 279, 287, 315, 323, 331, 341, 387, 424, 427, 436, 449, 487, 495, 496, 544, 545, 547, 560, 566, 611, 628, 805, 805, 807, 814, 934, 938, 942, 963, 1049, 1062, 1103, 1106, 1414, 1468, 1469, 1478, 1521, 1558, 1588, 1594, 1700, 1727, 1731, 1806, 2932, 2933, 3005, 3067, 3312, 3345, 3345, 3356, 3528, 3533, 3564, 3566], "ζ = 1/2": [-88, -39, 35, 40, 72, 80, 95, 116, 124, 124, 138, 146, 154, 156, 163, 164, 181, 186, 203, 222, 228, 236, 251, 256, 256, 259, 275, 282, 291, 319, 319, 333, 339, 388, 424, 427, 435, 453, 489, 490, 496, 544, 546, 546, 560, 566, 615, 625, 806, 806, 808, 814, 934, 937, 942, 963, 1049, 1062, 1102, 1106, 1414, 1468, 1469, 1479, 1521, 1558, 1586, 1596, 1699, 1727, 1731, 1806, 2932, 2933, 3005, 3065, 3312, 3345, 3345, 3354, 3529, 3532, 3564, 3566]}, "(0, 0, ζ)": {"ζ = 0": [-93, -29, 0, 0, 0, 91, 112, 115, 117, 122, 137, 141, 154, 161, 163, 174, 187, 188, 228, 229, 229, 235, 248, 249, 255, 258, 272, 280, 307, 314, 327, 328, 335, 387, 424, 427, 439, 444, 487, 495, 497, 544, 547, 548, 549, 565, 627, 634, 797, 803, 805, 807, 935, 937, 942, 963, 1009, 1078, 1083, 1133, 1414, 1467, 1471, 1477, 1521, 1557, 1591, 1607, 1700, 1727, 1731, 1806, 2932, 2988, 3014, 3038, 3312, 3337, 3345, 3345, 3532, 3548, 3564, 3566], "ζ = 1/4*": [-87, -41, -28, 57, 84, 91, 95, 114, 116, 133, 141, 150, 151, 153, 171, 182, 187, 206, 212, 213, 219, 230, 244, 249, 263, 264, 269, 273, 302, 319, 328, 329, 337, 376, 426, 427, 449, 455, 492, 498, 509, 544, 546, 547, 549, 559, 626, 627, 798, 802, 805, 807, 936, 937, 946, 961, 1011, 1055, 1100, 1132, 1418, 1453, 1480, 1481, 1526, 1551, 1594, 1606, 1700, 1719, 1745, 1797, 2945, 2984, 3027, 3037, 3314, 3331, 3345, 3345, 3533, 3543, 3565, 3566], "ζ = 1/2": [-69, -69, -42, -42, 102, 102, 106, 106, 126, 126, 136, 136, 157, 157, 180, 180, 207, 207, 207, 207, 231, 231, 244, 244, 264, 264, 269, 269, 304, 304, 327, 327, 354, 354, 428, 428, 467, 467, 494, 494, 532, 532, 548, 548, 552, 552, 620, 620, 800, 800, 806, 806, 937, 937, 955, 955, 1024, 1024, 1123, 1123, 1432, 1432, 1486, 1486, 1537, 1537, 1601, 1601, 1705, 1705, 1774, 1774, 2967, 2967, 3038, 3038, 3321, 3321, 3345, 3345, 3535, 3535, 3566, 3566]}}, "density_of_states": {"bin_width_cm-1": 200, "percent_of_modes": [20, 20, 14, 3, 9, 5, 0, 9, 5, 0, 0, 0, 0, 0, 2, 2, 5, 5], "percent_imaginary": 1.4}, "mean_frequency_cm-1": null, "zero_point_energy_meV_per_atom": null, "vibrational_entropy_J_per_K_mol_atoms": null, "isochoric_heat_capacity_J_per_K_mol_atoms": null}, "ground_state": {"method": "r²SCAN+U+rVV10", "program": "our DFT code", "energy_above_hull_meV_per_atom": 0, "magnetic_order": "antiferromagnetic"}, "notes_on_the_results": {"notes": ["There are imaginary modes at 4 of the 8 wavevectors that were calculated. The lowest calculated mode is 93i cm⁻¹ at Γ. It has 35% of its kinetic energy on H, 32% on N and 31% on O. H moves furthest. So the crystal would distort at 0 K, unless zero-point motion prevents it. Heat can make such a structure stable, which harmonic phonons can't show.", "The sums over the modes don't count as values, since they need every mode to be real. With every imaginary mode, which is 1.4% of all, taken as a real one of the same size, the sums over the zone give a mean frequency of 998 cm⁻¹, a zero-point energy of 185.6 meV per atom, and at 298 K an entropy of 14.1 and a heat capacity of 12.7 J/(K·mol of atoms). The lowest gap in the spectrum runs from 394 to 423 cm⁻¹.", "The forces are those of its calculated antiferromagnetic order at 0 K."]}, "run_times": {"this_property": ["Our DFT code, r²SCAN+U+rVV10 single point, 210 runs (spin-polarised): from 12 s (28 atoms, 64 k-points) to 53 s (56 atoms, 32 k-points) on 16 vCPUs (AMD EPYC), summing to 1.7 h.", "Our DFT code, PBEsol+U single point (28 atoms, 36 k-points, spin-polarised): 15 s on 4 vCPUs (AMD EPYC).", "Our DFT code, PBEsol+U relaxation, 2 runs (28 atoms, spin-polarised): 21 s (36 k-points, 8 steps) and 26 s (150 k-points, 2 steps) on 16 vCPUs (AMD EPYC).", "Our DFT code, PBEsol+U single point with band energies, 2 runs (28 atoms, 150 k-points, spin-polarised): 22 s (bands at 26 k-points) and 31 s (bands at 97 k-points) on 16 vCPUs (AMD EPYC).", "Our DFT code, PBEsol+U DFPT permittivity and Born charges with their ground state (28 atoms, 36 k-points, further k-points of its own for the field's response, spin-polarised): 47 s on 16 vCPUs (AMD EPYC).", "phonopy, phonon spectrum and thermal properties from given force constants (28 atoms): 7 s on 4 vCPUs (AMD EPYC).", "phonopy, phonon density of states from given force constants (28 atoms): 4 s on 4 vCPUs (AMD EPYC).", "phonopy, phonon dispersion from given force constants (28 atoms): 2 s on 4 vCPUs (AMD EPYC).", "Together these used 28 vCPU-hours."]}}